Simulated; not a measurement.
{"formula": "Cs2Rb2BeAs2", "space_group": "R-3m", "property": "Bader charges", "method": {"name": "r²SCAN+rVV10, with Bader's analysis of the density", "program": "our DFT code", "known_error": "In our tests on over 100 crystals, our DFT code's and VASP's mean charges of an element differed by 0.01 e in the median, and by about 0.3 e at most, in perchlorates, where our DFT code's match a calculation with all the electrons."}, "notes": ["A Bader charge is not an oxidation state: in a salt it's usually smaller, and in an alloy it also counts how the atoms share the space.", "Our own script averages the atoms' charges, and gives any maximum of the density on a bond between two like atoms of a non-metal or metalloid to those atoms."], "caution": "The crystal's structure or ground state is in some doubt; see the notes after the results.", "structure": {"cell": {"a": 5.933, "c": 27.562}, "sites": [["Cs", "6c", 0, 0, 0.2074], ["Rb", "6c", 0, 0, 0.3688], ["Be", "3a", 0, 0, 0], ["As", "6c", 0, 0, 0.075]], "relaxed_in": "r²SCAN+rVV10", "starting_structure": "a calculated one from the Open Quantum Materials Database"}, "values": {"mean_charges_e": {"Cs": 0.69, "Rb": 0.73, "Be": 1.44, "As": -2.15}, "mean_basin_volumes_Å3": {"Cs": 42.9, "Rb": 32.1, "Be": 4.9, "As": 56.9}}, "ground_state": {"method": "r²SCAN+rVV10", "program": "our DFT code", "energy_above_hull_meV_per_atom": 2, "magnetic_order": "none"}, "notes_on_the_results": {"notes": ["The basins leave out 4% of the cell, where the density is under 0.001 electrons per bohr³.", "The remaining notes are on the crystal's structure and ground state.", "At its size, the gap in r²SCAN+rVV10 is typically 20 to 40% too narrow, by our tests, and can be under half the real one."]}, "run_times": {"this_property": ["Our DFT code, r²SCAN+rVV10 single point with Bader charges (7 atoms, 196 k-points): 38 s on 4 vCPUs (Intel Xeon)."]}}